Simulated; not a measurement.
{"formula": "Pa2MgIr2", "space_group": "P4/mbm", "property": "orbital make-up of the electronic states", "method": {"name": "r²SCAN, with Löwdin's projections of the states", "program": "our DFT code", "known_error": "In our tests on 61 crystals, our DFT code and VASP agreed within 0.05 eV on a centre and 1 point on a share nine times in ten, but another choice of orbitals often changes a share by 10 to 60% of itself, and typically moves a centre by 0.1 eV, or by 0.3 for an early metal's d and 0.7 for a metal's p."}, "notes": ["Our DFT code projects the states on free atoms' orbitals, made orthogonal by Löwdin's method, and our own script averages over energy, so counts and shares are approximate.", "A shell's centre is the mean energy of the middle 80% of its filled states, over all its element's atoms, and its marks are the means around their 10% and 90% points. Its count includes its share of the bonds, so a formally empty shell has one too.", "Energies are from the Fermi level, and states are counted down to −12 eV, or −17 for Pa 6d. A shell may have gaps between its marks, so its centre is a mean and needn't be a level. Weight in a distant band can pull a mark far out, and the centre too.", "In reality the 5f states of Pa are much changed by spin–orbit coupling and by correlation, which are left out, so their figures are only a rough guide.", "Densities of states are of both spins, and are converged to about 5%, except beside narrow peaks and in dips. Those at the Fermi level are averaged over about 0.1 eV, so beside a steep edge they take in its tail.", "The rest of the states lies in shells that aren't named, such as most elements' outer s, or in no orbital, as between the atoms. Most metals' empty p shells aren't projected on, so their neighbours' counts and shares take in part of that weight.", "The d shell of Pa is wide enough to take in part of the neighbours' states, so its weight in the filled states and at the Fermi level can be too high.", "These states are calculated without spin–orbit coupling, which would split Ir 5d.", "The remaining notes are on the crystal's structure and ground state.", "Few compounds of Pa have been made, so a missing competing phase is likelier than usual.", "DFT can miss strong correlation in the 5f bands of protactinium, so the real states at the Fermi level may be quite different."], "values": {"filled_shells": {"Pa 6d": {"electrons_per_atom": 3.4, "centre_eV": -2.89, "lower_mark_eV": -5.0, "upper_mark_eV": -0.3}, "Pa 5f": {"electrons_per_atom": 1.6, "centre_eV": -1.59, "lower_mark_eV": -3.8, "upper_mark_eV": -0.1}, "Ir 5d": {"electrons_per_atom": 7.8, "centre_eV": -3.25, "lower_mark_eV": -4.6, "upper_mark_eV": -1.8}}, "states_at_the_fermi_level_per_eV_per_atom": 0.99, "mean_states_per_eV_per_atom_in_ranges_from_the_fermi_level": {"−1.5 to 0 eV": 0.7, "−0.3 to 0 eV": 1.08, "0 to 0.3 eV": 1.03, "0 to 1.5 eV": 2.49}, "shares_at_the_fermi_level_percent": {"Pa 5f": 50, "Pa 6d": 32, "Ir 5d": 6, "the rest": 12}, "states_at_the_fermi_level_per_eV_per_atom_of_its_element": {"Pa 6d": 0.8, "Pa 5f": 1.25, "Ir 5d": 0.14}}, "structure": {"cell": {"a": 7.63, "c": 3.62}, "sites": [["Pa", "4g", 0.1684, 0.6684, 0], ["Mg", "2b", 0, 0, 0.5], ["Ir", "4h", 0.362, 0.862, 0.5]], "relaxed_in": "r²SCAN", "starting_structure": "a calculated one from the Open Quantum Materials Database"}, "ground_state": {"method": "r²SCAN", "program": "our DFT code", "energy_above_hull_meV_per_atom": 3, "magnetic_order": "none"}, "notes_on_the_results": {"notes": ["Within 1.5 eV of the Fermi level the density of states, per eV and atom and averaged over about 0.1 eV, is highest (4.97) at +1.45 eV. Within 1.5 eV of the Fermi level it is lowest (0.19) at −0.95 eV."]}, "run_times": {"this_property": ["Our DFT code, r²SCAN single point with density of states (10 atoms, 250 k-points, 1,458-point k-mesh for the density of states): 23 s on 16 vCPUs (Intel Xeon)."]}}